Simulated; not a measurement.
{"series": "Gases splitting across La–O in amorphous La₂Hf₂O₇", "what_changes": "the gas", "about": "These values are gathered from the members' own records, and the series may have further members that aren't given here. A pair of members is compared in the methods that have both. The methods disagree on it if two put it in opposite orders, each by more than any stated margin, and it's otherwise too close to tell if one is within that margin. Signs are counted likewise. A percentage is null where the mean size is within the margin. Agreement between methods doesn't show that they're right.", "quantities": [{"quantity": "the lowest energy of reaction, in eV"}, {"quantity": "the lowest top over the free gas, in eV", "methods_and_checks": ["Plane-wave PAW DFT in VASP 6.6.1, at Γ, in periodic amorphous cells with no surface, which a learned potential quenched or annealed and DFT relaxed. The learned potential PET-MAD searched the bonds, and r²SCAN+rVV10 repeated a few. The other methods are single points at its structures. A molecule H–Y splits across a bond M–X, to give M–Y and X–H. It reacts, with no second one to help it, and energies have no zero-point term. A top is a path's highest saddle, and its barrier counts from the lowest minimum found before it, inside the film. A lowest value is among the few bonds that DFT repeated, and a typical one is a mean over about three near the potential's median. Energies over the free gas include the strain of making room in a cell of fixed volume, which a surface would spare, and which can outweigh the bonds' own energies in a dense film or for a large molecule. At a metal, Y usually ends among several cations, of which M is only one and needn't be the nearest, so a film's different bonds can give much the same products. In a silicate X may have no second Si, so that the reaction there cuts no bridge between two Si. These reactions missed our thin check against measurements: the lowest energies of reaction were about 1.1 eV (530%) too low, the measured ones lay between our lowest and typical ones, and one of three orders was wrong. In small molecules all four functionals put such tops about 0.2 eV (15%) under CCSD(T)'s, so their agreement doesn't bound the error. A typical value is also unsure by about 0.2 eV (11 to 27%), from the choice of bonds. In films with a metal, a harder search moved values by up to 0.4 eV (about half their size), and a large molecule's typical ones by far more."]}, {"quantity": "the barrier at the bond with the lowest top, in eV", "methods_and_checks": ["Plane-wave PAW DFT in VASP 6.6.1, at Γ, in periodic amorphous cells with no surface, which a learned potential quenched or annealed and DFT relaxed. The learned potential PET-MAD searched the bonds, and r²SCAN+rVV10 repeated a few. The other methods are single points at its structures. A molecule H–Y splits across a bond M–X, to give M–Y and X–H. It reacts, with no second one to help it, and energies have no zero-point term. A top is a path's highest saddle, and its barrier counts from the lowest minimum found before it, inside the film. A lowest value is among the few bonds that DFT repeated, and a typical one is a mean over about three near the potential's median. Energies over the free gas include the strain of making room in a cell of fixed volume, which a surface would spare, and which can outweigh the bonds' own energies in a dense film or for a large molecule. At a metal, Y usually ends among several cations, of which M is only one and needn't be the nearest, so a film's different bonds can give much the same products. In a silicate X may have no second Si, so that the reaction there cuts no bridge between two Si. These reactions missed our thin check against measurements: the lowest energies of reaction were about 1.1 eV (530%) too low, the measured ones lay between our lowest and typical ones, and one of three orders was wrong. In small molecules all four functionals put such tops about 0.2 eV (15%) under CCSD(T)'s, so their agreement doesn't bound the error. A typical value is also unsure by about 0.2 eV (11 to 27%), from the choice of bonds. In films with a metal, a harder search moved values by up to 0.4 eV (about half their size), and a large molecule's typical ones by far more."], "agreement": {"margin": 0.1, "all methods": {"on_each_pair's_order": {"agree": 0, "disagree": 0, "too_close_to_tell": 1}}, "r²SCAN against r²SCAN+rVV10": {"on_each_pair's_order": {"agree": 0, "disagree": 0, "too_close_to_tell": 1}, "mean_difference": -0.005, "mean_absolute_difference_as_percent_of_the_mean_size": 4.3}, "rev-vdW-DF2 against r²SCAN+rVV10": {"on_each_pair's_order": {"agree": 0, "disagree": 0, "too_close_to_tell": 1}, "mean_difference": 0.01, "mean_absolute_difference_as_percent_of_the_mean_size": 17.4}, "PBE0-D3(BJ) against r²SCAN+rVV10": {"on_each_pair's_order": {"agree": 0, "disagree": 0, "too_close_to_tell": 1}, "mean_difference": 0.015, "mean_absolute_difference_as_percent_of_the_mean_size": 13.0}}}, {"quantity": "a typical energy of reaction, in eV"}]}